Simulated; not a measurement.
{"formula": "Cd2ZnSe3", "space_group": "Imm2", "property": "Raman spectrum", "method": {"name": "harmonic modes at Γ, from force constants by displacements in r²SCAN+rVV10, and Born charges and Raman tensors by perturbation theory in r²SCAN, with Placzek's formula for a powder's areas at 532 nm and 300 K, off resonance", "program": "The DFT code, with our own scripts for the modes, their symmetries and their areas", "known_error": "In our tests on 40 insulators, half of 110 measured Raman lines were met within 1.4%, and nine in ten within 7%; the line of largest area was the one that is measured strongest in 8 of 10 crystals (whose spectra we took from memory), and no efficiency was set against a measured one."}, "notes": ["Strongest means of largest area. Widths aren't calculated, and a narrow line may stand taller.", "Stability away from Γ wasn't calculated.", "The remaining notes are on the crystal's structure and ground state.", "The gap in r²SCAN+rVV10 is typically 20 to 30% too narrow, by our tests."], "caution": "Some of these results are doubtful; see the notes after them.", "values": {"lines_allowed_by_symmetry": 15, "strongest_line_cm-1": 54, "strongest_line_percent_of_area": 37, "strongest_line_efficiency_1e-9_per_cm_per_sr": 190, "total_efficiency_1e-9_per_cm_per_sr": 500, "lines": [{"frequency_cm-1": 41, "symmetry": "A2", "area_percent_of_strongest": null, "kinetic_energy_and_motion": "Cd 70%, Se 30%"}, {"frequency_cm-1": 54, "symmetry": "B1", "area_percent_of_strongest": 100, "kinetic_energy_and_motion": "Zn 40%, Se 38%, Cd 22%"}, {"frequency_cm-1": 67, "symmetry": "A1", "area_percent_of_strongest": 14, "kinetic_energy_and_motion": "Cd 67%, Se 23%"}, {"frequency_cm-1": 73, "symmetry": "B2", "area_percent_of_strongest": 39, "kinetic_energy_and_motion": "Cd 54%, Se 27%, Zn 19%"}, {"frequency_cm-1": 138, "symmetry": "B2", "area_percent_of_strongest": 8, "kinetic_energy_and_motion": "Cd 60%, Se 21%, Zn 18%"}, {"frequency_cm-1": 144, "symmetry": "A1", "area_percent_of_strongest": 28, "kinetic_energy_and_motion": "Cd 51%, Zn 30%, Se 19%"}, {"frequency_cm-1": 170, "symmetry": "B2", "area_percent_of_strongest": 5, "kinetic_energy_and_motion": "Se 88%"}, {"frequency_cm-1": 174, "symmetry": "B1", "area_percent_of_strongest": 10, "kinetic_energy_and_motion": "Se 60%, Cd 34%"}, {"frequency_cm-1": 179, "symmetry": "A1", "area_percent_of_strongest": 12, "kinetic_energy_and_motion": "Se 68%, Cd 22%"}, {"frequency_cm-1": 181, "symmetry": "A2", "area_percent_of_strongest": 1, "kinetic_energy_and_motion": "Se 70%, Cd 30%"}, {"frequency_cm-1": 183, "symmetry": "B2", "area_percent_of_strongest": 5, "kinetic_energy_and_motion": "Se 55%, Cd 26%, Zn 19%"}, {"frequency_cm-1": 188, "symmetry": "A1", "area_percent_of_strongest": 32, "kinetic_energy_and_motion": "Se 81%"}, {"frequency_cm-1": 194, "symmetry": "B1", "area_percent_of_strongest": 6, "kinetic_energy_and_motion": "Se 57%, Zn 42%; stretches Zn–Se"}, {"frequency_cm-1": 210, "symmetry": "A1", "area_percent_of_strongest": 3, "kinetic_energy_and_motion": "Se 64%, Zn 32%; stretches Zn–Se"}, {"frequency_cm-1": 215, "symmetry": "B2", "area_percent_of_strongest": 5, "kinetic_energy_and_motion": "Se 64%, Zn 31%; stretches Zn–Se"}], "optical_modes_by_where_symmetry_allows_them": {"Raman": "2A2", "Raman and infrared": "5A1 + 3B1 + 5B2"}, "mean_electronic_permittivity": 6.52}, "structure": {"cell": {"a": 4.179, "b": 12.61, "c": 5.976}, "sites": [["Cd", "4d", 0, 0.3367, 0], ["Zn", "2a", 0, 0, 0.0014], ["Se", "2b", 0, 0.5, 0.7237], ["Se", "4d", 0, 0.1586, 0.7676]], "relaxed_in": "r²SCAN+rVV10", "starting_structure": "a calculated one from the Alexandria database"}, "ground_state": {"method": "r²SCAN+rVV10", "program": "dft", "energy_above_hull_meV_per_atom": 8, "magnetic_order": "none"}, "notes_on_the_results": {"notes": ["Its lines under 50 cm⁻¹ aren't counted among the strongest, in the shares or in the efficiencies. They lie close to the laser's own line, and their areas go nearly as the inverse square of an unsure frequency. As calculated, and in percent of the strongest line above 50 cm⁻¹, the area is 4 at 41 cm⁻¹.", "With a least direct gap of only 1.18 eV in r²SCAN+rVV10, the Raman strengths are rough, and in our test a gap of 1.2 eV gave ZnO the wrong strongest line. They grow fast as a gap narrows, so any error in the gap shows in them, and a laser of 2.33 eV that is near the real gap, or above it, gives other strengths, by resonance.", "Polar modes are given at their transverse frequencies, with only the Raman area that is scattered within about 15 cm⁻¹ of those. Their longitudinal and oblique waves scatter at other frequencies, up to 233 cm⁻¹, and are left out of the lines, the total and the shares."]}, "run_times": {"this_property": ["r²SCAN+rVV10 finite-difference Γ-point phonons with their ground state (6 atoms, 144 k-points): 4.8 min on 4 vCPUs (AMD EPYC 7R43).", "r²SCAN DFPT permittivity and Born charges with their ground state (6 atoms, 144 k-points, 576-point k-mesh for the density and further k-points of its own for the field's response): 4.2 min on 4 vCPUs (Intel Xeon 6975P-C).", "r²SCAN DFPT Raman tensors and χ⁽²⁾ with their ground state (6 atoms, 72 k-points, 972-point k-mesh for the density and further k-points of its own for the field's response): 19 min on 16 vCPUs (AMD EPYC).", "Together these used 5.6 vCPU-hours."]}}